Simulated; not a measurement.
{"formula": "Ta3Zn2N", "space_group": "P4_132", "property": "optical response and colour of a metal", "method": {"name": "r²SCAN", "program": "dft", "known_error": "In our tests on 21 metals, its reflectance near 633 nm missed the measured one by 4 percentage points in the median, but by 19 to 28 in copper, TiN and AuAl₂, and in an earlier test by 38 in VN."}, "notes": ["The spectrum is that of independent particles, without local fields or spin–orbit coupling. The free electrons' damping isn't calculated, but taken as 0.1 eV. The transitions between bands are smeared by 0.1 eV, and their lifetimes, which would smooth peaks and dips, are left out.", "A reflectance is a flat surface's at normal incidence, and the colour is that of its mirror reflection in daylight. They and ε are means over polarisations. The film is free-standing and has that mean ε, and the sunlight is AM1.5G. The sphere is far smaller than the wavelength, and a value for a range is a mean over photon energy.", "The lowest plasmon is taken as the first energy at which ε₁ rises through zero with an ε₂ under 2, or under 5 if that zero is sharp. The strongest peak of energy loss can lie far higher. Over 8 eV ε₁ often grazes zero, so the plasmon can be many eV wide, and another zero could have counted. Its energy hasn't been tested against measurement."], "values": {"unscreened_plasma_energy_of_free_electrons_eV": 1.83, "lowest_plasmon_eV": 18.81, "interband_onset_eV": null, "reflectance_percent": {"450 nm": 50, "550 nm": 55, "633 nm": 55, "650 nm": 55}, "permittivity_at_633_nm": {"ε1": 4.8, "ε2": 26}, "interband_ε2": {"0.5 eV": 59, "0.75 eV": 38, "1 eV": 31, "1.25 eV": 31, "1.5 eV": 30, "2 eV": 26, "3 eV": 15, "5 eV": 9.2}, "colour_CIELAB": {"L*": 79, "a*": -1, "b*": 5, "C*": 5}, "sunlight_absorbed_by_an_opaque_piece_percent": 45, "daylight_through_a_10_nm_film_percent": 19, "absorption_of_a_small_sphere_in_water_um2_per_um3": {"400 to 700 nm": 13, "700 to 1350 nm": 3.9}, "mean_interband_ε2_from_800_to_2500_nm": 35}, "structure": {"cell": {"a": 6.949}, "sites": [["Ta", "12d", 0.125, 0.2068, 0.4568], ["Zn", "8c", 0.0713, 0.0713, 0.0713], ["N", "4a", 0.375, 0.375, 0.375]], "relaxed_in": "r²SCAN", "starting_structure": "a calculated one from the Alexandria database"}, "ground_state": {"method": "r²SCAN", "program": "dft", "energy_above_hull_meV_per_atom": 14, "magnetic_order": "none"}, "notes_on_the_results": {"notes": ["The mean ε₁ first rises through zero at 5.38 eV, but with an ε₂ of 7.7 that is too damped to count as a plasmon. The lowest zero that is sharp, or has little loss, is the plasmon at 18.81 eV.", "Up to 8 eV, the mean ε₂ of the transitions between bands has a local peak of 10 at 7.1 eV. It is already over 1 at 0.3 eV, the lowest energy that is looked at, so no onset is given. A clear window, in which it stays under 1 just above the plasmon, is looked for only where the plasmon lies under 5 eV.", "The absorption of a small sphere of it in water has no strong, clear peak between 0.5 and 5 eV, but rises to 52 μm² per μm³ by 5 eV. The sphere's plasmon needs ε₁ near −3.5 and a small ε₂."]}, "run_times": {"this_property": ["r²SCAN single point with independent-particle optics (24 atoms, 256 k-points, 164 empty bands): 85 min on 4 vCPUs (AMD EPYC)."]}}